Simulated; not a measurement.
{"formula": "KCdAuS2", "space_group": "P2/c", "property": "effective masses", "method": {"name": "r²SCAN+rVV10 without spin–orbit coupling or phonons, as the bare bands' conductivity masses, averaged over each edge's carriers at 300 K", "program": "The DFT code and BoltzTraP2 26.3.1", "known_error": "In our tests against HSE06 with spin–orbit coupling, r²SCAN's mean masses were 8% off for the electrons of 12 semiconductors and 13% off for the holes of nine, which were mostly too light."}, "notes": ["A carrier's mass is the harmonic mean over directions.", "The distance to the next band is the least at one k-point, among the states within 0.1 eV of the edge.", "Spin–orbit coupling on its heavy atoms can change the masses markedly.", "Coordinates of k are in the reciprocal axes of the conventional cell.", "The remaining notes are on the crystal's structure and ground state.", "The gap in r²SCAN+rVV10 is typically 20 to 30% too narrow, by our tests."], "values": {"electron_mass_mₑ": 0.45, "electron_masses_by_direction_mₑ": {"along b": 0.4, "at 9° from the normal to the bc plane": 0.43, "at 9° from c": 0.55}, "electron_density_of_states_mass_mₑ": 0.7, "effective_density_of_conduction_states_at_300_K_per_cm3": 1.5e+19, "conduction_bottom_at": "near k = (0.01, 0.11, 0)", "distance_to_the_next_conduction_band_eV": 0.22, "hole_mass_mₑ": 1.0, "hole_masses_by_direction_mₑ": {"at 5° from the normal to the bc plane": 0.69, "along b": 1.0, "at 5° from c": 1.8}, "hole_density_of_states_mass_mₑ": 1.0, "effective_density_of_valence_states_at_300_K_per_cm3": 2.6e+19, "valence_top_at": "zone-boundary point k = (0.5, 0.5, 0)", "distance_to_the_next_valence_band_eV": 0.36}, "structure": {"cell": {"a": 6.942, "b": 5.312, "c": 7.097, "beta": 104.9}, "sites": [["K", "2e", 0, 0.3026, 0.25], ["Cd", "2f", 0.5, 0.9847, 0.25], ["Au", "2b", 0.5, 0.5, 0], ["S", "4g", 0.2563, 0.192, 0.9467]], "relaxed_in": "r²SCAN+rVV10", "starting_structure": "a calculated one from the Alexandria database"}, "ground_state": {"method": "r²SCAN+rVV10", "program": "dft", "energy_above_hull_meV_per_atom": 6, "magnetic_order": "none"}, "run_times": {"this_property": ["r²SCAN+rVV10 single point with band energies, 6 runs (10 atoms, 40 k-points): from 6 s (bands at 65 k-points) to 21 s (bands at 320 k-points) on 16 vCPUs, summing to 66 s.", "r²SCAN+rVV10 single point with band energies (10 atoms, 40 k-points, bands at 1 k-point): 5 s on 4 vCPUs (AMD EPYC).", "BoltzTraP2, band interpolation and Boltzmann transport (10 atoms, 4 bands, 717 irreducible k-points): 38 s on 4 vCPUs (AMD EPYC).", "Together these used 20 vCPU-minutes."]}}